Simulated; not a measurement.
{"formula": "La3Mg2Ge4", "space_group": "C2/m", "property": "plasma frequency and Fermi velocity", "method": {"name": "r²SCAN", "program": "The DFT code and BoltzTraP2 26.3.1", "known_error": "In our tests on 28 metals, its plasma frequencies missed the measured ones by 13% in the median and were mostly too high, most of all in the magnets Fe and FeSn, at 1.7 and 2.6 times the measured."}, "notes": ["BoltzTraP2 interpolated the bands from 770 irreducible k-points. The sums over the Fermi surface are at 300 K, without spin–orbit coupling. The plasma frequency is Drude's, unscreened. All electrons are taken to have one mean free path λ, which isn't calculated. Correlations that make electrons heavier are left out."], "structure": {"cell": {"a": 12.251, "b": 4.346, "c": 8.989, "beta": 112.48}, "sites": [["La", "2a", 0, 0, 0], ["La", "4i", 0.3888, 0, 0.3126], ["Mg", "4i", 0.3066, 0, 0.6497], ["Ge", "4i", 0.0891, 0, 0.3874], ["Ge", "4i", 0.28, 0, 0.9431]], "relaxed_in": "r²SCAN", "starting_structure": "a calculated one from the Alexandria database"}, "values": {"plasma_frequency_eV": 2.36, "rms_fermi_velocity_1e5_m_per_s": 4.36, "resistivity_times_mean_free_path_1e-16_ohm_m2": 41.3, "lowest_plasma_frequency_eV": 1.6, "highest_plasma_frequency_eV": 3.14, "resistivity_times_mean_free_path_along_best_axis_1e-16_ohm_m2": 28.2, "resistivity_times_mean_free_path_along_worst_axis_1e-16_ohm_m2": 76.0}, "ground_state": {"method": "r²SCAN", "program": "dft", "energy_above_hull_meV_per_atom": 38, "magnetic_order": "none"}, "notes_on_the_results": {"notes": ["The plasma frequency is 3.14 eV along b, 2.09 at 11° from c and 1.60 at 11° from the normal to the bc plane, with a root mean square of 2.36. On their own k-mesh, these sums have 0.28 states per eV and atom at the Fermi level.", "The resistivity times λ is 28.2 × 10⁻¹⁶ Ω m² along b, 41.6 at 10° from c and 76.0 at 10° from the normal to the bc plane, with a harmonic mean of 41.3."]}, "run_times": {"this_property": ["r²SCAN single point with band energies, 5 runs (9 atoms, 240 k-points): from 13 s (bands at 109 k-points) to 25 s (bands at 770 k-points) on 16 vCPUs (AMD EPYC), summing to 90 s.", "BoltzTraP2, band interpolation and Boltzmann transport, 3 runs (9 atoms, 4 bands): from 2 s (109 irreducible k-points) to 3 s (770 irreducible k-points) on 4 vCPUs (AMD EPYC), summing to 7 s.", "Together these used 24 vCPU-minutes."]}}